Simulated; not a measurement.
{"formula": "Ag2AuZn", "space_group": "P4/mmm", "property": "relaxed structure and formation energy", "method": {"name": "r²SCAN", "program": "dft", "known_error": "On alloys and other crystals with few anions or none in our tests, it missed measured formation enthalpies by 0.05 eV per atom and volumes by 1.5% on average. Its competing phases and elements may have used any of our builds. Put on one zero, their energies agreed within 0.13 meV per atom in nine of ten, but about one magnetic run in fifty ended in another state."}, "notes": ["A learned potential took the relaxation's first steps, and DFT finished it. No distortion of lower symmetry was looked for, except any that an order of spins or orbitals brings, so the crystal may be unstable against one.", "The values with spin–orbit coupling rest on a further run, with no atom moved. All the others leave it out.", "The hull is built from a list of measured and predicted phases of these elements, in the same method. Most of those were relaxed by a learned potential and then loosely by DFT, which in a few left the potential's cell as it was.", "In our tests the cohesive energies of 22 transition metals missed by 0.4 eV per atom on average, and a compound carries its elements' errors in proportion.", "The states at the Fermi level are averaged over about 0.1 eV.", "The formation energy is relative to fcc Ag, fcc Au and hcp Zn."], "values": {"formation_energy_eV_per_atom": -0.094, "energy_above_hull_meV_per_atom": 33, "cohesive_energy_eV_per_atom": 2.75, "band_gap_eV": 0.0, "states_at_fermi_level_per_eV_per_atom": 0.28, "unenhanced_sommerfeld_coefficient_mJ_per_K2_per_mol_of_atoms": 0.66, "density_g_per_cm3": 12.01, "volume_Å3_per_atom": 16.52, "magnetic_order": "none", "formation_energy_with_spin_orbit_eV_per_atom": -0.096, "band_gap_with_spin_orbit_eV": 0.0, "states_at_fermi_level_with_spin_orbit_per_eV_per_atom": 0.28, "dimensions_of_bonding": 3, "is_polar": false, "nearest_neighbours_Å": {"Ag–Ag": 2.8, "Au–Zn": 2.8}, "neighbours": {"Ag": "4 Ag at 2.80 Å, 4 Au at 2.89 Å and 4 Zn at 2.89 Å [cuboctahedron]", "Au": "4 Zn at 2.80 Å and 8 Ag at 2.89 Å [cuboctahedron]", "Zn": "4 Au at 2.80 Å and 8 Ag at 2.89 Å [cuboctahedron]"}, "shortest_distances_of_other_pairs_Å": {"Au–Au": 3.96, "Zn–Zn": 3.96}, "lowest_mixture_of_other_formulas": [{"formula": "AgAuZn", "space_group": "P6_3/mmc", "share_of_atoms": 0.75, "formation_energy_eV_per_atom": -0.169, "structure_is_by_analogy": true}, {"formula": "Ag", "share_of_atoms": 0.25}], "energy_above_that_mixture_meV_per_atom": 33}, "structure": {"cell": {"a": 3.964, "c": 4.205}, "sites": [["Ag", "2e", 0, 0.5, 0.5], ["Au", "1a", 0, 0, 0], ["Zn", "1c", 0.5, 0.5, 0]], "relaxed_in": "r²SCAN", "before_relaxation": {"source": "a calculated one from the Alexandria database", "space_group": "Pmmm", "cell": {"a": 3.934, "b": 4.13, "c": 4.215}, "sites": [["Ag", "1a", 0, 0, 0], ["Ag", "1f", 0.5, 0.5, 0], ["Au", "1d", 0.5, 0, 0.5], ["Zn", "1g", 0, 0.5, 0.5]]}}, "notes_on_the_results": {"notes": ["The crystal's relaxation began in space group Pmmm with 4 atoms in the primitive cell, and ended within 0.03 Å of the higher symmetry of space group P4/mmm.", "Another structure of this formula, one from Alexandria in space group I4/mmm, lies 22 meV per atom below the crystal. That structure has a formation energy of −0.116 eV per atom and 16.5 Å³ per atom, and is listed with 8 atoms in its primitive cell. On its own mesh of k-points, that structure's gap is zero in r²SCAN.", "No lower state came from starting with parallel spins."]}, "run_times": {"relaxation_and_ground_state": ["The learned potential PET-MAD, first guess at the structure, which DFT may not use (4 atoms): 13 s on 4 vCPUs (AMD EPYC).", "r²SCAN single point, 4 runs (4 atoms): from 6 s (490 k-points, light settings) to 10 s (128 k-points, spin-polarised) on 4 vCPUs (Intel Xeon), summing to 34 s.", "r²SCAN relaxation (4 atoms, 588 k-points, 7 steps): 23 s on 4 vCPUs (Intel Xeon).", "r²SCAN relaxation (4 atoms, 3,136 k-points, 6 steps): 13 s on 16 vCPUs (Intel Xeon).", "r²SCAN single point with band energies (4 atoms, 640 k-points, bands at 292 k-points): 14 s on 4 vCPUs (Intel Xeon).", "r²SCAN single point with density of states (4 atoms, 2,000 k-points): 21 s on 4 vCPUs (Intel Xeon).", "r²SCAN+SOC single point with density of states (4 atoms, 2,000 k-points): 26 s on 16 vCPUs (Intel Xeon).", "Together these used 17 vCPU-minutes."]}}